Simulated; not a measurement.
{"what": "the Ta 4f, Hf 4f and O 1s XPS lines at a defect", "defect": "a vacancy of N", "place": "in the electrode's outer plane at interface 1", "stack": "amorphous HfO₂ between TaN(001) electrodes with 4.8 more O per nm²", "series": ["XPS lines: The electrode's outermost N site at interface 1, in a stack of amorphous HfO₂ between TaN(001) electrodes with 4.8 more O per nm², by what takes it", "XPS lines: A vacancy of N, in a stack of amorphous HfO₂ between TaN(001) electrodes with 4.8 more O per nm², by its depth"], "model": "The clean cell has 313 atoms and an area of 126 Å², with sides of 11.2 and 11.2 Å. It repeats the electrode and the oxide with no vacuum, so it's a shorted capacitor with two interfaces, whose outer planes of metal are 19.8 Å apart. The electrode is 5 atomic planes of stoichiometric rock-salt TaN(001). It has r²SCAN's lattice. The oxide has 6 O atoms beyond its formula for each interface. So thin a glass lies partly in layers along the electrodes. The learned potential PET-MAD melted the oxide and cooled it over 19 ps to its bulk's density, with springs that kept the electrode whole and the layers from mixing. r²SCAN took the lowest of 3 such stacks, tried 14 local disturbances on it (none of the last round lowered it by over 0.06 eV), and relaxed its atoms and period. It is one model, and a real interface has many structures. A barrier comes from a straight line through the oxide's inner potentials, extended towards the metal, though in a glass they can bend. ", "method": "XPS binding energies by ΔSCF in VASP 6.6.1, with plane waves to 420 eV and PAW potentials, in the meta-GGA r²SCAN, the meta-GGA LAK and the GGA PBEsol, each self-consistent. A binding energy is the total energy with one core electron taken from one atom, less the ground state's, with the atoms held. The valence electrons relax about the hole. The hole is spherical and has no spin, and the other core electrons are frozen, so there are no multiplets, spin–orbit splittings, satellites or widths. The structures were relaxed beforehand in our DFT code's r²SCAN. The runs have the one k-point (¼, ¼, 0), 0.2 eV of Gaussian smearing and no spin. The electron goes to the Fermi level, so the cell stays neutral. The hole's periodic images are removed by this study's own model of a Gaussian charge between grounded plates, with the oxide's calculated optical permittivity. The metal's electrons screen the hole, partly on its own atom, whose gain is counted in the bands within about 1 eV of the Fermi level. Holes are made only in the metal and within about 5.5 Å of it, since in so small a cell a further one and its images can pull the oxide's conduction band down to the Fermi level. The defect has the lowest form that a search found near its site, from starts that were built by rule or proposed by learned potentials. It's named as it was built, and its bonds show what it became. Only a few of the added and near atoms have a hole. Most near ones were picked for a bond to an added atom or for the largest change of their potential in our DFT code, so they aren't typical. The Fermi level sets its charge. Its own images are removed by that model too, with the static permittivity and a charge that is fitted to the far atoms' levels. The PAW files are Hf_sv_GW, N, O and Ta_sv_GW. Where mixing didn't settle, a run went on by direct minimisation, and any error from FEXCP is that first try's.", "known_errors": "Against measurements, this study's HSE06 values (r²SCAN's at metals) were off on average by 0.32 eV (28.4%) in 55 shifts of atoms at interfaces or defects (with the right sign in 50 of the 51 of 0.3 eV or more), 0.33 eV (12.1%) in 16 shifts between layers (with the right sign in 16 of the 16 of 0.3 eV or more) and 0.42 eV (42% of a typical shift of 1 eV) in 38 lines counted from another element's or from a metal's Fermi level. Our marks are 25% with nine right signs in ten for each of the first two groups, and 0.5 eV for the third. By those, the first misses. Without GeO₂'s values, whose miss led us to change Ge's PAW file, the first group was 0.29 eV (26.6%) off, and the first misses. 49 more measured values have no calculated one. A measured peak's assignment to a bonding is itself often inferred, and some were measured on another shell, as Ga's and Ge's 3d. Of the shifts in the first two groups, O's 12 were 0.50 eV (32.1%) off. As a test of the frozen core, HSE06's shifts between gas molecules were set against all-electron ΔSCF in PySCF: Ta 4f was, in one shift, 0.02 eV (1%) too small; Hf 4f was, on average over 3 shifts, 0.29 eV (21%) too large; O 1s was, on average over 15 shifts, 0.02 eV (1%) off. The oxide's binding energies include this model's interface dipole, and are probably too high: against 18 measurements, such stacks' barriers for electrons in our DFT code's HSE06 were 0.8 eV off on average (25%) with oxidised interfaces and 1.3 eV (42%) with stoichiometric ones, mostly too low. In r²SCAN, in two stacks on Ru, a 4 × 4 mesh of k-points lowered the metal's line by 0.12 to 0.13 eV, which can be most of a metal atom's shift, and six of the oxide's by up to 0.06 eV (6% of a shift of 1 eV). In four stacks, twice the area moved eight of the oxide's lines by −0.07 to +0.12 eV. It raised most those whose hole draws part of an electron into the oxide, as happens where the barrier is low. ", "notes": ["With the defect, O217 lies 1.7 Å from its own site in the clean stack; 6 bonds beyond the defect's own atoms have formed or broken, so the changes include a rearrangement of the stack.", "No value is given where the hole and its periodic images pull an empty level of the oxide down to the Fermi level, and so draw electrons from the metal, which sudden photoemission need not do. That is so in r²SCAN, LAK and PBEsol for Hf223 in the clean stack, Hf252 in the clean stack and Hf275 in the clean stack.", "A hole within 3.5 Å of the metal can take much of an electron from it. Its value is then that of this well-screened state, which lies up to about 1 eV under the poorly screened one, may hold only part of the line's intensity, and doesn't count in a mean line. That is so in r²SCAN, LAK and PBEsol for Hf292 in the clean stack and Hf292 with the defect."], "conventions": "A shift is positive where the binding energy is higher, and counts from a layer's mean line in the clean stack: Ta 4f from that of the electrode and Hf 4f and O 1s from that of the amorphous HfO₂. A mean line is that of the layer's regular inner atoms, with their mean initial state and the mean screening of up to three of them. In the oxide they are those 3 to 5.5 Å from the metal, which screens them more than it would a thick film, and so unevenly that this zero is uncertain by a few tenths of an eV. A shift's initial-state part is that of the core's Kohn–Sham level in the ground state, and its final-state part is the rest, which comes from how the hole is screened. Each binding energy is calculated as a difference from the same line in a gas, and put on an absolute scale by the measured O 1s at 539.9 eV in H₂O (as given in Huang, J. Chem. Theory Comput., 20, 7990, 2024). A shift uses no measured value. Bader charges are our DFT code's, in r²SCAN, without the hole. Atoms keep their numbers in the clean stack. A depth counts from the plane that divides two layers, which an interface's own atoms can lie on either side of. Added atoms follow the last. A change is an atom's binding energy with the defect, less its own in the clean stack. Places in Å count from the defect's centre, with z across the layers.", "mean_lines_of_the_clean_stack": [{"line": "Ta 4f", "layer": "electrode", "inner_atoms": 13, "of_which_a_hole_counts_in_the_mean": 1, "shift_eV": "the zero", "Ta 4f binding energy from the Fermi level, less that of gaseous TaF₅ from the vacuum, eV": {"r²SCAN": -11.86, "LAK": -11.78, "PBEsol": -11.39}, "standard_deviation_of_their_initial_state_shifts_in_PBEsol_eV": 0.17}, {"line": "Hf 4f", "layer": "amorphous HfO₂", "inner_atoms": 18, "of_which_a_hole_counts_in_the_mean": 0, "shift_eV": "the zero", "standard_deviation_of_their_initial_state_shifts_in_PBEsol_eV": 0.24}, {"line": "O 1s", "layer": "amorphous HfO₂", "inner_atoms": 33, "of_which_a_hole_counts_in_the_mean": 3, "shift_eV": "the zero", "O 1s binding energy from the Fermi level, eV": {"r²SCAN": 531.04, "LAK": 531.08, "PBEsol": 531.12}, "standard_deviation_of_their_initial_state_shifts_in_PBEsol_eV": 0.27, "part of the line that is screening by the other layers, in the continuum model, eV": -0.31}], "the_same_atoms_in_the_clean_stack": [{"atom": "Ta125", "place": "in the electrode's outer plane at interface 1", "bonds_angstrom": {"O307": 1.972, "N114": 2.165, "N121": 2.185, "N122": 2.199, "N113": 2.229, "N91": 2.255}, "bader_charge": 2.29, "Ta 4f shift, eV": {"r²SCAN": 0.43, "LAK": 0.46, "PBEsol": 0.32}, "parts_of_PBEsol's_shift_eV": {"initial_state": 0.26, "final_state": 0.06}, "Ta 4f binding energy from the Fermi level, less that of gaseous TaF₅ from the vacuum, eV": {"r²SCAN": -11.43, "LAK": -11.32, "PBEsol": -11.07}}, {"atom": "Hf292", "place": "2.6 Å into the amorphous HfO₂ from the electrode's outer plane at interface 1", "bonds_angstrom": {"O217": 2.015, "O162": 2.044, "O236": 2.073, "O304": 2.087, "N113": 2.291, "O159": 2.557}, "bader_charge": 2.69, "Hf 4f binding energy from the Fermi level, less that of gaseous HfF₄ from the vacuum, eV": {"r²SCAN": -8.19, "LAK": -8.04, "PBEsol": -8.18}, "its_gain_of_electrons_with_the_hole_in_r²SCAN": 0.45}, {"atom": "O217", "place": "1.9 Å into the amorphous HfO₂ from the electrode's outer plane at interface 1", "bonds_angstrom": {"Ta117": 2.009, "Hf292": 2.015, "Hf173": 2.212}, "bond_angles_degrees": [109, 111, 135], "bader_charge": -1.27, "O 1s shift, eV": {"r²SCAN": -0.61, "LAK": -0.64, "PBEsol": -0.52}, "parts_of_PBEsol's_shift_eV": {"initial_state": -0.24, "final_state": -0.28}, "O 1s binding energy from the Fermi level, eV": {"r²SCAN": 530.43, "LAK": 530.43, "PBEsol": 530.6}, "its_gain_of_electrons_with_the_hole_in_r²SCAN": -0.01}], "with_the_defect": [{"place": "0.3 Å outside the electrode's outer plane at interface 1", "new_bonds_angstrom": {"Ta117–O243": 2.22, "Ta118–O217": 2.49, "N122–Hf189": 2.46, "Ta124–O217": 2.32, "O165–Hf189": 2.71, "Hf223–O302": 2.12, "O259–Hf292": 2.6, "Hf292–O307": 2.24}, "broken_bonds_angstrom": {"Ta129–O302": 3.03, "O159–Hf292": 3.05, "Hf173–O217": 3.84, "Hf189–O243": 3.83}, "atoms_with_a_hole": [{"atom": "Ta125", "which": "2.3 Å from the defect's centre", "place": "in the electrode's outer plane at interface 1", "bonds_angstrom": {"N114": 2.103, "O307": 2.16, "N91": 2.203, "N122": 2.217, "N121": 2.282}, "bader_charge": 1.79, "Ta 4f shift, eV": {"r²SCAN": -0.24, "LAK": -0.23, "PBEsol": -0.27}, "parts_of_PBEsol's_shift_eV": {"initial_state": -0.34, "final_state": 0.07}, "Ta 4f binding energy from the Fermi level, less that of gaseous TaF₅ from the vacuum, eV": {"r²SCAN": -12.1, "LAK": -12.01, "PBEsol": -11.66}, "change_eV": {"r²SCAN": -0.66, "LAK": -0.69, "PBEsol": -0.59}, "parts_of_PBEsol's_change_eV": {"initial_state": -0.6, "final_state": 0.01}}, {"atom": "Hf292", "which": "2.7 Å from the defect's centre", "place": "2.9 Å into the amorphous HfO₂ from the electrode's outer plane at interface 1", "bonds_angstrom": {"O217": 1.983, "O162": 2.023, "O304": 2.042, "O236": 2.078, "O307": 2.236, "O259": 2.597}, "bader_charge": 2.71, "Hf 4f binding energy from the Fermi level, less that of gaseous HfF₄ from the vacuum, eV": {"r²SCAN": -8.29, "LAK": -8.15, "PBEsol": -8.28}, "its_gain_of_electrons_with_the_hole_in_r²SCAN": 0.53, "change_eV": {"r²SCAN": -0.1, "LAK": -0.1, "PBEsol": -0.1}, "parts_of_PBEsol's_change_eV": {"initial_state": 0.02, "final_state": -0.12}}, {"atom": "O217", "which": "1.1 Å from the defect's centre", "place": "1.2 Å outside the electrode's outer plane at interface 1", "bonds_angstrom": {"Hf292": 1.983, "Ta117": 2.056, "Ta124": 2.319, "Ta118": 2.494}, "bader_charge": -1.3, "O 1s shift, eV": {"r²SCAN": 0.26, "LAK": 0.2, "PBEsol": 0.35}, "parts_of_PBEsol's_shift_eV": {"initial_state": 0.98, "final_state": -0.63}, "O 1s binding energy from the Fermi level, eV": {"r²SCAN": 531.3, "LAK": 531.27, "PBEsol": 531.48}, "change_eV": {"r²SCAN": 0.87, "LAK": 0.84, "PBEsol": 0.88}, "parts_of_PBEsol's_change_eV": {"initial_state": 1.21, "final_state": -0.33}}], "near_atoms_angstrom": {"O217": [0.66, 0.08, 0.88], "Ta124": [0.34, -1.9, -0.29], "Ta118": [-0.34, 2.05, -0.26], "Ta95": [-0.04, 0.07, -2.3], "Ta117": [2.24, 0.49, -0.38], "Ta125": [-2.28, -0.37, -0.37], "Hf292": [-0.22, 0.45, 2.62], "O307": [-2.06, -0.5, 1.78], "O159": [0.13, -2.39, 1.59], "O304": [-0.49, 2.32, 1.83], "N112": [2.55, -1.65, -0.56], "N114": [-2.57, 1.71, -0.22], "N121": [-1.77, -2.59, -0.45], "N107": [1.87, 2.58, -0.17], "N90": [0.5, -2.09, -2.53], "N83": [2.14, 0.47, -2.55], "N91": [-2.18, -0.45, -2.57]}, "PBEsol's initial-state changes of the near atoms' lines, with no hole, eV": {"O217 1s": 1.21, "Ta124 4f": 0.32, "Ta118 4f": 0.08, "Ta95 4f": -0.4, "Ta117 4f": 0.0, "Ta125 4f": -0.6, "Hf292 4f": 0.02, "O307 1s": 0.17, "O159 1s": -0.19, "O304 1s": 0.11, "N112 1s": -0.23, "N114 1s": 0.18, "N121 1s": -0.27, "N107 1s": 0.06, "N90 1s": -0.08, "N83 1s": 0.06, "N91 1s": 0.01}}], "agreement_of_the_functionals_on_the_changes": {"margin": 0.1, "all methods": {"on_each_atom's_sign": {"agree": 2, "disagree": 0, "too_close_to_tell": 1}, "on_each_pair's_order": {"agree": 3, "disagree": 0}}, "LAK against r²SCAN": {"on_each_atom's_sign": {"agree": 2, "disagree": 0, "too_close_to_tell": 1}, "on_each_pair's_order": {"agree": 3, "disagree": 0}, "mean_difference": -0.02, "mean_absolute_difference_as_percent_of_the_mean_size": 3.7, "mean_absolute_difference_in_changes_between_atoms_as_percent_of_their_mean_size": 2.0}, "PBEsol against r²SCAN": {"on_each_atom's_sign": {"agree": 2, "disagree": 0, "too_close_to_tell": 1}, "on_each_pair's_order": {"agree": 3, "disagree": 0}, "mean_difference": 0.0267, "mean_absolute_difference_as_percent_of_the_mean_size": 4.9, "mean_absolute_difference_in_changes_between_atoms_as_percent_of_their_mean_size": 4.6}}, "median minutes for one hole on 32 CPUs, with each functional starting from the last one's orbitals": {"PBEsol": 14.2, "r²SCAN": 10.3, "LAK": 13.3}, "run_times": ["single points of the ground state in VASP, in PBEsol, then r²SCAN, then LAK, 2 runs (312 to 313 atoms): 2,047 to 2,441 s each on 32 vCPUs (AMD EPYC).", "single points with a core hole in VASP, in PBEsol, then r²SCAN, then LAK, 13 runs (312 to 313 atoms): 1,181 to 7,092 s each on 32 vCPUs (AMD EPYC, Intel Xeon)."]}